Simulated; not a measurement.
{"formula": "CoRuSe2", "space_group": "P-4m2", "property": "orbital make-up of the electronic states", "method": {"name": "r²SCAN+rVV10, with Löwdin's projections of the states", "program": "our DFT code", "known_error": "In our tests on 61 crystals, our DFT code and VASP agreed within 0.05 eV on a centre and 1 point on a share nine times in ten, but another choice of orbitals often changes a share by 10 to 60% of itself, and typically moves a centre by 0.1 eV, or by 0.3 for an early metal's d and 0.7 for a metal's p."}, "notes": ["Our DFT code projects the states on free atoms' orbitals, made orthogonal by Löwdin's method, and our own script averages over energy, so counts and shares are approximate.", "A shell's centre is the mean energy of the middle 80% of its filled states, over all its element's atoms, and its marks are the means around their 10% and 90% points. Its count includes its share of the bonds, so a formally empty shell has one too.", "Energies are from the Fermi level, and states are counted down to −12 eV, or −17 for Se 4p. A shell may have gaps between its marks, so its centre is a mean and needn't be a level. Weight in a distant band can pull a mark far out, and the centre too.", "Densities of states are of both spins, and are converged to about 5%, except beside narrow peaks and in dips. Those at the Fermi level are averaged over about 0.1 eV, so beside a steep edge they take in its tail.", "The rest of the states lies in shells that aren't named, such as most elements' outer s, or in no orbital, as between the atoms. Most metals' empty p shells aren't projected on, so their neighbours' counts and shares take in part of that weight.", "These states are calculated without spin–orbit coupling, which would split Se 4p.", "The remaining notes are on the crystal's structure and ground state.", "r²SCAN puts the magnetic metals Cr, Fe and Co too low in energy beside many of their compounds, so this crystal's energy above the hull may be too high."], "structure": {"cell": {"a": 3.769, "c": 5.356}, "sites": [["Co", "1a", 0, 0, 0], ["Ru", "1b", 0.5, 0.5, 0], ["Se", "2g", 0, 0.5, 0.2638]], "relaxed_in": "r²SCAN+rVV10", "starting_structure": "a calculated one from the Alexandria database"}, "values": {"filled_shells": {"Co 3d": {"electrons_per_atom": 7.9, "centre_eV": -1.97, "lower_mark_eV": -4.4, "upper_mark_eV": -0.9}, "Ru 4d": {"electrons_per_atom": 7.2, "centre_eV": -3.34, "lower_mark_eV": -6.1, "upper_mark_eV": -1.1}, "Se 4p": {"electrons_per_atom": 4.2, "centre_eV": -5.12, "lower_mark_eV": -6.6, "upper_mark_eV": -2.5}}, "states_at_the_fermi_level_per_eV_per_atom": 0.36, "mean_states_per_eV_per_atom_in_ranges_from_the_fermi_level": {"−1.5 to 0 eV": 0.83, "−0.3 to 0 eV": 0.32, "0 to 0.3 eV": 0.45, "0 to 1.5 eV": 0.91}, "shares_at_the_fermi_level_percent": {"Co 3d": 32, "Se 4p": 31, "Ru 4d": 31, "the rest": 7}, "states_at_the_fermi_level_per_eV_per_atom_of_its_element": {"Co 3d": 0.46, "Ru 4d": 0.44, "Se 4p": 0.22}}, "ground_state": {"method": "r²SCAN+rVV10", "program": "our DFT code", "energy_above_hull_meV_per_atom": 218, "magnetic_order": "none"}, "notes_on_the_results": {"notes": ["Within 1.5 eV of the Fermi level the density of states, per eV and atom and averaged over about 0.1 eV, is highest (2.31) at the lower end of that range. Within 1.5 eV of the Fermi level it is lowest (0.29) at −0.30 eV."]}, "run_times": {"this_property": ["Our DFT code, r²SCAN+rVV10 single point with density of states (4 atoms, 700 k-points, 3,468-point k-mesh for the density of states): 39 s on 4 vCPUs (AMD EPYC)."]}}